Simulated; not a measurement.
{"formula": "Na2MnNpSe4", "space_group": "P2/m", "property": "electric field gradients and quadrupole couplings", "method": {"name": "r²SCAN", "program": "dft", "known_error": "In our tests on 74 crystals, none a known magnet or with a U, 83 quadrupole couplings lay typically 10% from the measured ones, but small ones can be far off, and in four salts with nearly degenerate d orbitals Fe's Mössbauer splittings were mostly 1.6 to 3 times too large."}, "notes": ["The gradients are for atoms at rest. Vzz is the tensor's principal value of largest size. A coupling is the size of eQVzz/h, for the isotope's tabulated quadrupole moment Q (Stone, IAEA, INDC(NDS)-0833, 2021). A site's number counts its element's sites in the structure's order.", "Spin–orbit coupling is left out, which can move the gradients at and beside Np. In our tests it moved some heavy elements' by next to nothing, and Bi's in Bi₂Se₃ by over half.", "The gradients are those of the magnetic state, whose order, uneven filling of the orbitals or slight distortion can give a site a gradient or an asymmetry that the structure's symmetry forbids. Where it makes a site's atoms differ, the largest is given. An NQR line leaves out the hyperfine field of that order, which would split it.", "The remaining notes are on the crystal's structure and ground state.", "A partly filled 5f shell has several states in r²SCAN, and a calculation can end in one that is up to 0.1 eV per atom above the lowest, with another gap and another ranking of the magnetic orders.", "The ground state's moments on neptunium are the spins alone, without the orbital moments that spin–orbit coupling brings. The real moments on neptunium, and their order, may be quite different, or they may vanish.", "r²SCAN puts the filled 5f levels of neptunium too high and the empty ones too low, so the real gap may be much wider than r²SCAN's.", "r²SCAN can choose the wrong magnetic order, or give one to a crystal that really has none."], "caution": "Some of these results are doubtful; see the notes after them.", "values": {"sites": {"Na1": {"Vzz_1e21_V_per_m2": -0.25, "asymmetry": 0.22, "Vzz_axis": "along c", "isotope": "23Na", "quadrupole_coupling_size_MHz": 0.619, "highest_NQR_line_MHz": 0.312}, "Na2": {"Vzz_1e21_V_per_m2": -0.23, "asymmetry": 0.21, "Vzz_axis": "at 42° to its shortest bond (to Se)", "isotope": "23Na", "quadrupole_coupling_size_MHz": 0.583, "highest_NQR_line_MHz": 0.294}, "Mn": {"Vzz_1e21_V_per_m2": -0.7, "asymmetry": 0.85, "isotope": "55Mn", "quadrupole_coupling_size_MHz": 5.61, "highest_NQR_line_MHz": 1.52}, "Np": {"Vzz_1e21_V_per_m2": null}, "Se1": {"Vzz_1e21_V_per_m2": -3.78, "asymmetry": 0.9}, "Se2": {"Vzz_1e21_V_per_m2": 3.36, "asymmetry": 0.06}}}, "structure": {"cell": {"a": 6.888, "b": 4.097, "c": 7.298, "beta": 108.54}, "sites": [["Na", "1a", 0, 0, 0], ["Na", "1e", 0.5, 0.5, 0], ["Mn", "1f", 0, 0.5, 0.5], ["Np", "1g", 0.5, 0, 0.5], ["Se", "2m", 0.2345, 0, 0.7191], ["Se", "2n", 0.2504, 0.5, 0.2695]], "relaxed_in": "r²SCAN", "starting_structure": "a calculated one from the Alexandria database"}, "ground_state": {"method": "r²SCAN", "program": "dft", "energy_above_hull_meV_per_atom": 9, "magnetic_order": "antiferromagnetic"}, "notes_on_the_results": {"notes": ["In 10²¹ V/m², Vzz comes out as +5.93 (asymmetry 0.96) at Np. That isn't given as a value, since the f shell may be partly filled, and this calculation can't be relied on for which of its orbitals are filled.", "Where the asymmetry is near 1, Vzz's sign and axis say little.", "The remaining notes are on the crystal's structure and ground state.", "In its magnetic order, a distortion shifts atoms by up to 0.02 Å, which is averaged out in the structure that is given."]}, "run_times": {"this_property": ["r²SCAN single point with electric field gradients (16 atoms, 120 k-points, spin-polarised): 93 s on 16 vCPUs (Intel Xeon)."]}}